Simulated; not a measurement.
{"defect": "interstitial B", "place": "0.7 Å into the amorphous HfO₂ from interface 2, amorphous In₃GaZn₂O₈ over amorphous HfO₂", "stack": "amorphous HfO₂ on amorphous In₃GaZn₂O₈", "series": ["an interstitial at one place by the interface (at atom O186) in a stack of amorphous HfO₂ on amorphous In₃GaZn₂O₈, by its element"], "model": "The clean cell has 260 atoms and is 11.0 × 11.0 Å in the plane. It repeats 14 Å of amorphous In₃GaZn₂O₈ and 12 Å of amorphous HfO₂, with no vacuum. The periodic stack has 14 Å of amorphous In₃GaZn₂O₈ and 12 Å of amorphous HfO₂, with two abrupt interfaces and no hydrogen. Both glasses were melted and quenched together, with walls to keep their cations from mixing, on the learned potential NEP89, and then annealed on the learned potential PET-MAD, while a restraint kept the layers from polarising along the normal. This one was chosen from 8 that r²SCAN relaxed, by their energies, gaps, built-in fields and odd coordinations. It was quenched as InGaZnO₄, and In then replaced half of the Ga, evenly in depth and on the sites with more neighbours. r²SCAN aged it by keeping whichever of 812 local disturbances lowered it, and relaxed its atoms and its period at a fixed area. The glass rearranged on that replacement, with atoms moving by up to 2.3 Å, so a site may have other neighbours than in the InGaZnO₄ stack. The disorder of so small a cell leaves a built-in field of about 0.4 V/nm in the amorphous In₃GaZn₂O₈, in r²SCAN. It is one model of many possible local structures.", "method": "Plane-wave PAW DFT in our DFT code, with waves that fade out about a cutoff of 510 eV and end at 561, the one k-point (¼, ¼, ¼) and 0.01 eV of Gaussian smearing. The meta-GGA r²SCAN and the screened hybrid HSE06 each relaxed all the atoms, at a fixed lattice. The learned potential PET-MAD, which knows no charge, relaxed 126 starts near this site and proposed 32 forms. Rough neutral single points, and then the relaxed states' orbitals, suggested which charges could be stable with the Fermi level between about -0.2 and 3.9 eV on HSE06's scale below. No charge past ±4 was tried, nor past ±2 in a cell that differs from the clean one only by an O atom or an added H. r²SCAN relaxed the likeliest forms, and some that were built by rule, with the charge +3, +2 or 0. In each charge that it held, it also relaxed any new form among the lowest two that another learned potential found from those forms and 32 or more distortions. That search had two rounds, whose starts and forms are counted together, repeats included. The second had more and other distortions, and handed up to twice as many forms to r²SCAN. HSE06 relaxed the lowest of them and further starts, with the charge +3. Each charge's lowest state was then solved again, in every functional, with a free spin and a search for lower electronic states. A charge counts only if it stays at the defect. Its periodic images are removed by this study's own solution of Komsa and Pasquarello's model, with a Gaussian charge and a fitted dipole between layers of calculated permittivity, lined up at the far atoms. As a check, HSE06 relaxed each state again in a cell of twice the area, without that search. A layer's band edges are calculated apart, in the same functional on a k-mesh, and lined up by the potential at its inner atoms. They are the bulk material's, and lack a thin layer's confinement, though a monolayer's are those of the lone sheet. A crystal's have r²SCAN's shift from spin–orbit coupling, which nothing else has, and a glass's lie in the tails of its bands. No energy has vibrations or temperature.", "known_errors": "Against 10 measured levels of dangling bonds at Si and SiC under SiO₂, HSE06 was 0.58 eV off on average (28% of the gap). That failed our check, as it did no better between like cases than predicting no change. On Si its +1/0 levels were on average 0.31 eV too low (28%), and its 0/−1 levels 0.13 eV too high (12%). On SiC those of a C adatom over a second-layer C, which may not be the measured centre, were 2.01 eV too high (62%). Against 46 measured levels of main-group defects in bulk crystals, placed in the middle of such stacks' channels, HSE06 gave a value for 43, and was 0.13 eV off on average (7% of the gap). That missed our marks, but beat predicting no change between like cases. Against 24 measured levels of transition metals placed likewise, HSE06 was 0.18 eV off on average (13% of the gap). That passed our check. Against 9 measured levels in insulators, which are less surely assigned, HSE06 gave a value for 7, and was 0.54 eV off on average (8% of the insulator's calculated gap), mostly too low. That missed our marks, but beat predicting no change between like cases. Against 36 measured valence offsets at insulators, HSE06 was 0.73 eV off on average (36% of their size), mostly too low. That missed our marks, but beat predicting no change between like cases. HSE06's isotropic hyperfine couplings were a median of 22% from 9 measured ones. That missed our marks, but beat predicting no change between like cases. A 4×4 k-mesh moved r²SCAN's formation energies of seven defects by up to 0.03 eV (about 1%) in a stack on Si that is 12 Å wide, and a Si vacancy's by 0.18 eV (about 5%) in one of 11 Å. The search for forms had one round unless the method says two, and it can miss a lower one, above all in a glass. After one round, a harder search put some charge over 0.1 eV lower in r²SCAN in 18 of 70 random defects, by 0.55 eV on average (19% of those formation energies) and up to 1.3. After two, a third round did so in 8 of 50 others, by 0.47 eV on average (23% of those formation energies) and up to 1.0. A state with fewer than two unpaired electrons had our DFT code's light search for lower electronic states, and its standard one lowered none of 180 such states. In 139 defects, VASP's r²SCAN levels on the same structures differed by 0.02 eV on average (0.8% of the first layer's HSE06 gap).", "notes": ["In HSE06 no charge that was tried stayed at the defect.", "The defect may have further levels in its own layer's wider gap, since a charge whose orbital lies in the bands of amorphous In₃GaZn₂O₈ can't be kept on it here."], "conventions": "Edges, levels and orbitals count from each functional's own valence edge of amorphous In₃GaZn₂O₈, where that layer comes nearest to the defect. A formation energy has the Fermi level there, and exchanges atoms with α-rhombohedral B. A solid element has its r²SCAN structure, a dense k-mesh, and no spin unless it's Cr, Mn, Fe, Co or Ni. Atoms keep their numbers in the clean stack. The near atoms' places count from the defect's centre, with z across the layers. Each is at its periodic image nearest that, so a bond may cross the cell's edge. An IAO charge is an atom's charge in our DFT code's intrinsic atomic orbitals.", "band_edges_eV": {"HSE06": {"amorphous In₃GaZn₂O₈": {"valence": 0.0, "conduction": 2.26}, "amorphous HfO₂": {"valence": 0.04, "conduction": 5.6}}, "HISS": {"amorphous In₃GaZn₂O₈": {"valence": 0.0, "conduction": 3.19}, "amorphous HfO₂": {"valence": 0.04, "conduction": 6.4}}, "TASK": {"amorphous In₃GaZn₂O₈": {"valence": 0.0, "conduction": 2.07}, "amorphous HfO₂": {"valence": -0.14, "conduction": 5.18}}, "r²SCAN": {"amorphous In₃GaZn₂O₈": {"valence": 0.0, "conduction": 1.18}, "amorphous HfO₂": {"valence": -0.06, "conduction": 4.38}}}, "lowest held charges as the Fermi level rises through the gap of amorphous In₃GaZn₂O₈": {"HSE06": [], "HISS": [], "TASK": [], "r²SCAN": ["+3"]}, "charge_states": [{"charge": "+3", "formation_energy_eV": {"r²SCAN": -7.24}, "in_r²SCAN": {"net_spin_moment_mu_B": 0, "atoms": [{"atom": "B261", "bonds_angstrom": {"O110": 1.449, "O94": 1.49, "O67": 1.495, "O204": 1.534}, "bond_angles_degrees": [102.6, 103.1, 108.2, 110.0, 114.4, 117.4]}, {"atom": "In4", "bonds_angstrom": {"O235": 2.122, "O66": 2.14, "O196": 2.161, "O119": 2.24, "O115": 2.248}}, {"atom": "O220", "bonds_angstrom": {"Ga18": 1.986, "In36": 2.083, "Zn52": 2.135}, "bond_angles_degrees": [85.9, 90.4, 131.7]}, {"atom": "In24", "bonds_angstrom": {"O253": 2.043, "O77": 2.102, "O222": 2.114, "O93": 2.142}, "bond_angles_degrees": [87.7, 96.1, 97.7, 99.7, 127.7, 132.5]}, {"atom": "O206", "bonds_angstrom": {"Ga18": 1.957, "Zn49": 2.111, "In13": 2.144, "In40": 2.303}, "bond_angles_degrees": [86.3, 94.5, 94.9, 109.6, 124.1, 134.8]}, {"atom": "Zn44", "bonds_angstrom": {"O231": 1.886, "O186": 1.963, "O134": 1.969, "O230": 2.153}, "bond_angles_degrees": [75.8, 84.9, 97.4, 109.4, 119.6, 142.9]}, {"atom": "O110", "bonds_angstrom": {"B261": 1.449, "Zn53": 1.946, "In13": 2.137}, "bond_angles_degrees": [97.1, 104.6, 127.8]}, {"atom": "Zn49", "bonds_angstrom": {"O228": 1.905, "O96": 1.945, "O206": 2.111, "O215": 2.123, "Zn52": 2.623}}], "new_bonds_angstrom": {"Zn49–O206": 2.11, "Zn49–O215": 2.12, "Zn52–O220": 2.14, "Zn53–O96": 2.03, "Zn53–O125": 2.03, "O67–B261": 1.49, "O92–Hf180": 2.35, "O94–B261": 1.49, "O110–B261": 1.45, "Hf142–O199": 2.3, "O204–B261": 1.53}, "broken_bonds_angstrom": {"In4–O220": 2.62, "In24–O206": 3.05, "Zn44–O110": 2.82, "Zn49–O110": 3.41, "Zn52–O96": 2.3, "Zn53–O94": 3.48, "Zn53–O204": 2.33, "Hf159–O199": 3.73}, "largest_move_of_a_host_atom_angstrom": {"within 5 Å": 1.93, "beyond": 1.22}, "included_correction_for_periodic_images_eV": 0.14, "near_atoms_angstrom": {"B261": [0.0, 0.0, 0.0], "O110": [-0.11, -0.2, 1.43], "O94": [-1.19, 0.54, -0.72], "O67": [1.09, 0.94, -0.41], "O204": [0.44, -1.33, -0.63], "Zn53": [-0.41, -2.12, 1.39], "Hf141": [-0.07, 1.43, -2.32], "Hf145": [2.4, -0.91, -1.47], "O98": [-3.01, 0.4, 1.01], "In13": [1.4, 0.08, 2.92], "O99": [-2.15, -2.43, 0.41], "O184": [1.63, 0.35, -2.88], "Zn44": [-0.39, 2.48, 2.3], "Hf152": [2.75, 1.97, 0.37], "O186": [-1.29, 3.1, 0.67], "O231": [1.47, 2.13, 2.26], "Hf169": [-2.75, 2.07, -0.35], "O96": [-0.89, -2.94, 3.18], "O134": [-1.98, 2.33, 3.44], "O206": [0.08, 0.04, 4.61], "Zn49": [-1.38, -1.46, 4.34], "O230": [0.19, 4.54, 2.13], "O228": [-2.85, -0.25, 4.32], "O222": [3.0, 0.7, 4.38], "Zn52": [0.82, -2.83, 4.73], "In40": [-1.64, 1.37, 5.37], "In36": [3.62, -1.8, 4.59], "O77": [0.04, 2.76, 5.5], "In24": [2.05, 2.17, 5.56], "Ga18": [0.61, -0.58, 6.39], "O215": [-0.54, -2.14, 6.17], "O220": [2.14, -1.8, 6.06], "O93": [2.95, 3.85, 4.59], "O119": [1.74, 0.37, 7.56], "O253": [2.54, 3.04, 7.34], "In4": [3.2, -1.14, 8.35], "O115": [1.69, -2.77, 8.68], "O235": [4.64, 0.4, 8.14], "O66": [4.5, -2.82, 8.63], "O196": [2.63, -0.88, 10.42]}}, "higher_forms_without_the_electronic_search": {"r²SCAN": [{"eV_higher": 0.04, "net_spin_moment_mu_B": 0, "new_bonds_angstrom": {"Zn49–O206": 2.11, "Zn49–O215": 2.13, "Zn52–O220": 2.08, "Zn53–O96": 2.04, "O67–B261": 1.39, "O92–Hf180": 2.35, "O94–B261": 1.4, "O110–B261": 1.37, "Hf142–O199": 2.32}, "broken_bonds_angstrom": {"In4–O220": 2.77, "In24–O206": 3.0, "Zn44–O110": 2.69, "Zn49–O110": 3.31, "Zn52–O96": 2.32, "Zn53–O94": 3.33, "Hf159–O199": 3.72}}, {"eV_higher": 0.37, "net_spin_moment_mu_B": 0, "new_bonds_angstrom": {"In24–O231": 2.25, "In27–O240": 2.23, "Zn44–O230": 2.01, "Zn49–O206": 2.1, "Zn49–O215": 2.19, "Zn52–O220": 2.08, "O67–B261": 1.46, "O92–Hf180": 2.35, "O94–B261": 1.51, "O110–B261": 1.47, "Hf142–O199": 2.34, "O186–B261": 1.49}, "broken_bonds_angstrom": {"In4–O220": 2.82, "In24–O206": 2.93, "In27–O207": 2.87, "Zn44–O110": 2.43, "Zn49–O110": 3.54, "O67–Hf145": 3.12, "O94–Hf148": 3.02, "Hf152–O231": 3.15, "Hf159–O199": 3.72, "Hf166–O184": 2.91}}, {"eV_higher": 0.48, "net_spin_moment_mu_B": 0, "new_bonds_angstrom": {"In5–O260": 2.36, "In24–O231": 2.32, "In27–O240": 2.17, "In35–O230": 2.22, "O67–B261": 1.33, "O94–B261": 1.4, "Hf144–O195": 2.63, "Hf151–O207": 2.31, "O186–B261": 1.37}, "broken_bonds_angstrom": {"In5–O195": 3.2, "In6–O75": 2.78, "In27–O207": 3.95, "In32–O230": 3.33, "Zn44–O110": 2.64, "O67–Hf141": 3.18, "O67–Hf145": 3.01, "O94–Hf148": 3.3, "Hf152–O231": 3.01, "Hf155–O238": 3.79, "Hf159–O199": 3.01, "Hf166–O184": 2.93}}, {"eV_higher": 0.54, "net_spin_moment_mu_B": 0, "new_bonds_angstrom": {"In27–O240": 2.22, "Zn44–O230": 2.02, "Zn49–O206": 2.05, "Zn52–O220": 2.11, "Zn53–O96": 2.07, "Zn53–O125": 2.16, "O92–Hf180": 2.35, "O94–B261": 1.39, "O98–B261": 1.4, "O110–B261": 1.37, "Hf142–O199": 2.27}, "broken_bonds_angstrom": {"In4–O220": 2.82, "In24–O206": 2.98, "In27–O207": 2.86, "Zn44–O110": 2.87, "Zn53–O94": 3.42, "Hf159–O199": 3.71}}, {"eV_higher": 0.57, "net_spin_moment_mu_B": 0, "new_bonds_angstrom": {"Zn44–O77": 1.99, "Zn44–O230": 1.94, "Zn49–O206": 2.1, "Zn52–O220": 2.15, "O67–B261": 1.5, "O92–Hf180": 2.33, "O110–B261": 1.54, "Hf142–O199": 2.27, "O186–B261": 1.46, "O231–B261": 1.53}, "broken_bonds_angstrom": {"In4–O220": 2.73, "In24–O206": 3.17, "In32–O231": 2.72, "Zn44–O110": 3.02, "Zn44–O186": 2.52, "Zn45–O68": 2.76, "O67–Hf145": 3.13, "Hf159–O199": 3.74, "Hf166–O184": 2.9}}, {"eV_higher": 0.63, "net_spin_moment_mu_B": 0, "new_bonds_angstrom": {"Zn49–O206": 2.12, "Zn49–O215": 2.11, "Zn52–O220": 2.15, "Zn53–O96": 1.98, "Zn53–O125": 1.98, "O67–B261": 1.39, "O110–B261": 1.37, "O204–B261": 1.4}, "broken_bonds_angstrom": {"In4–O220": 2.54, "In24–O206": 3.09, "Zn44–O110": 2.97, "Zn49–O110": 3.41, "Zn52–O96": 2.32, "Zn53–O94": 3.84, "Zn53–O204": 2.48}}]}}], "charges_tried_and_not_held": {"HSE06": {"+3": "the charge or a change of bonds went elsewhere in the stack"}, "r²SCAN": {"+2": "an electron lay in the stack's own empty states, wholly or in part", "0": "an electron lay in the stack's own empty states, wholly or in part"}}, "run_times": ["r²SCAN relaxation in our DFT code, 15 runs (260 to 261 atoms): 135 to 1,636 s each on 16 vCPUs (AMD EPYC, Intel Xeon, Intel Xeon 6975P-C).", "search of the defect's forms with the learned potential PET-MAD, 2 runs (261 atoms): 475 to 907 s each on 16 vCPUs (AMD EPYC).", "r²SCAN single point with a search for lower states in our DFT code, 2 runs (260 to 261 atoms): 209 to 241 s each on 32 vCPUs (AMD EPYC).", "r²SCAN rough single points on the proposed forms in our DFT code, 8 runs (261 atoms): 186 to 455 s each on 16 vCPUs (AMD EPYC, Intel Xeon).", "relaxations with a learned potential, and not DFT, 2 runs (261 atoms): 8 to 18 s each on one shared H100.", "HSE06 relaxation in our DFT code (260 atoms): 35 s on one H200.", "HSE06 single point with a search for lower states in our DFT code (260 atoms): 1,199 s on 32 vCPUs (AMD EPYC).", "HSE06 relaxation in our DFT code, 2 runs (261 atoms): 377 to 560 s each on 32 vCPUs (AMD EPYC).", "HISS single point with a search for lower states in our DFT code (260 atoms): 1,479 s on 32 vCPUs (AMD EPYC).", "TASK single point with a search for lower states in our DFT code (260 atoms): 177 s on 32 vCPUs (AMD EPYC)."]}